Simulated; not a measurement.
{"formula": "Ba2AuZn2", "space_group": "C2/m", "property": "optical response and colour of a metal", "method": {"name": "r²SCAN", "program": "dft", "known_error": "In our tests on 21 metals, its reflectance near 633 nm missed the measured one by 4 percentage points in the median, but by 19 to 28 in copper, TiN and AuAl₂, and in an earlier test by 38 in VN."}, "notes": ["The spectrum is that of independent particles, without local fields or spin–orbit coupling. The free electrons' damping isn't calculated, but taken as 0.1 eV. The transitions between bands are smeared by 0.1 eV, and their lifetimes, which would smooth peaks and dips, are left out.", "A reflectance is a flat surface's at normal incidence, and the colour is that of its mirror reflection in daylight. They and ε are means over polarisations. The film is free-standing and has that mean ε, and the sunlight is AM1.5G. The sphere is far smaller than the wavelength, and a value for a range is a mean over photon energy.", "r²SCAN puts the filled d bands of Au too high, so any transitions from them begin too low, in a true metal by some tenths of an eV.", "The lowest plasmon is taken as the first energy at which ε₁ rises through zero with an ε₂ under 2, or under 5 if that zero is sharp. The strongest peak of energy loss can lie far higher."], "structure": {"cell": {"a": 12.067, "b": 4.588, "c": 12.373, "beta": 115.4}, "sites": [["Ba", "4i", 0.0946, 0, 0.3893], ["Ba", "4i", 0.2973, 0, 0.8587], ["Au", "4i", 0.4291, 0, 0.18], ["Zn", "4i", 0.0389, 0, 0.9157], ["Zn", "4i", 0.3911, 0, 0.384]], "relaxed_in": "r²SCAN", "starting_structure": "a calculated one from the Alexandria database"}, "values": {"unscreened_plasma_energy_of_free_electrons_eV": 2.86, "least_unscreened_plasma_energy_over_polarisations_eV": 2.26, "polarisation_of_plasmon_and_onset": "in the direction in which the crystal conducts best", "lowest_plasmon_eV": 7.55, "interband_onset_eV": null, "reflectance_percent": {"450 nm": 46, "550 nm": 59, "633 nm": 68, "650 nm": 68}, "permittivity_at_633_nm": {"ε1": -9.6, "ε2": 9.5}, "interband_ε2": {"0.5 eV": 76, "0.75 eV": 53, "1 eV": 35, "1.25 eV": 26, "1.5 eV": 19, "2 eV": 8.8, "3 eV": 4.9, "5 eV": 4.1}, "plasmonic_quality_−ε1/ε2_at_633_nm": 1.0, "colour_CIELAB": {"L*": 82, "a*": 0, "b*": 12, "C*": 12}, "sunlight_absorbed_by_an_opaque_piece_percent": 36, "daylight_through_a_10_nm_film_percent": 46, "width_of_hyperbolic_range_eV": 0.0, "absorption_of_a_small_sphere_in_water_um2_per_um3": {"400 to 700 nm": 38, "700 to 1350 nm": 5.6}, "mean_interband_ε2_from_800_to_2500_nm": 39}, "ground_state": {"method": "r²SCAN", "program": "dft", "energy_above_hull_meV_per_atom": 39, "magnetic_order": "none"}, "notes_on_the_results": {"notes": ["The free electrons' plasma energy is 2.86 eV (3.1 nearly perpendicular to the ab plane, 3.1 along b and 2.3 at 7° from a). The plasmon is given for light polarised in the direction in which the crystal conducts best. That polarisation's ε₁ first rises through zero at 3.05 eV, but with an ε₂ of 5.0 that is too damped to count as a plasmon. The lowest zero that is sharp, or has little loss, is the plasmon at 7.55 eV.", "For light polarised in the direction in which the crystal conducts best, the ε₂ of the transitions between bands is already over 1 at 0.3 eV, the lowest energy that is looked at, so no onset is given. A clear window, in which it stays under 1 just above the plasmon, is looked for only where the plasmon lies under 5 eV.", "At 633 nm, depending on the polarisation, the reflectance runs from 64 to 69%, a contrast of 5 points.", "The absorption of a small sphere of it in water has no strong, clear peak between 0.5 and 5 eV, but rises to 77 μm² per μm³ by 5 eV. The sphere's plasmon needs ε₁ near −3.5 and a small ε₂.", "From 3.78 eV to 5.49 eV, ε₁ is negative for one polarisation and positive for another, and that is the widest of several such stretches. But to count as hyperbolic it has to be larger in size than ε₂ in both, and no such range is 0.05 eV wide. Within that stretch it comes nearest at 4.55 eV, where ε is −1.6 + 3.6i at 15° from c and 1.6 + 3.6i at 40° from a."]}, "run_times": {"this_property": ["r²SCAN single point with independent-particle optics (10 atoms, 240 k-points, 169 bands, k·p interpolation between the k-points): 67 s on 16 vCPUs (AMD EPYC)."]}}